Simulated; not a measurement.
{"formula": "CaMg(CO3)2", "space_group": "R-3", "property": "the electronic and static permittivities, Born charges and optical vibrations at Γ", "method": {"name": "the dielectric response, starting from the crystal as relaxed in LDA", "program": "our DFT code", "run_in": "LDA", "as_run": ["Our DFT code calculated the response to a field and the vibrations at Γ by perturbation theory in LDA, for the relaxed crystal."], "by_quantity": ["birefringence: LDA, of the electrons alone, at long wavelengths; in size", "refractive index: LDA, of the electrons alone, at long wavelengths"], "in_general": "Perturbation theory gives the electronic permittivity and, except in most magnets, the Born charges. Where it can't take the ground state's functional, another stands in. Harmonic vibrations give the ions' part. Against measurements, r²SCAN's electronic permittivity was typically 5% off (HSE06's 2%), at worst 31% high or 66% low, and the top frequency 3%. Across 120 crystals, r²SCAN's static permittivity was typically 4% off below 20, and 21% above. Our DFT code gives the electrons' response and force constants. A repeat uses VASP. Our own scripts take slopes where runs give only forces or Berry phases, impose symmetry and sum rules, find the modes, and apply Gonze and Lee's formulas."}, "notes": ["Our DFT code calculated the response to a field and the vibrations at Γ by perturbation theory in LDA, for the relaxed crystal."], "values": {"electronic_permittivity": 2.87, "static_permittivity": 7.7, "refractive_index": 1.693, "birefringence": 0.19, "lowest_optical_vibration_at_Γ_in_cm⁻¹": 150, "highest_vibration_at_Γ_without_the_longitudinal_shift_in_cm⁻¹": 1469, "highest_vibration_at_Γ_with_the_longitudinal_shift_in_cm⁻¹": 1596}, "structure": {"cell": {"a": 4.761, "c": 15.506}, "sites": [["Ca", "3a", 0, 0, 0], ["Mg", "3b", 0, 0, 0.5], ["C", "6c", 0, 0, 0.2429], ["O", "18f", 0.0324, 0.2836, 0.2439]], "relaxed_in": "LDA", "starting_structure": "a measured one from the Crystallography Open Database"}, "notes_on_the_results": {"notes": ["Electronic permittivity ε∞, with the ions held: 3.08 in the plane of a and b and 2.45 along c, with a mean of 2.87. Well below the gap and above the vibrations, the mean gives a refractive index of 1.693, and the birefringence is 0.190, with the lower index for a field along c.", "Born charges in e, as means over directions: Ca +2.48, Mg +2.24, C +2.24 (principal values +0.43, +3.14 and +3.14), O −1.53 (principal values −2.49, −1.29 and −0.82).", "Static permittivity, with the ions free and the cell held: 8.23 in the plane of a and b and 6.59 along c, with a mean of 7.68. Of the 4.82 that the ions add to the mean, 1.35 comes from the vibration at 150 cm⁻¹ (kinetic energy 63% O and 32% Ca), 1.11 from that at 375 cm⁻¹ (62% Mg and 32% O) and 0.91 from that at 150 cm⁻¹ (71% O and 24% Ca). The polar vibrations' mean frequency, weighted by what each adds and taken over inverse squares, is 201 cm⁻¹.", "Optical vibrations at Γ, without the longitudinal shift, run from 150 to 1469 cm⁻¹, and number 27. The lowest one's kinetic energy is 71% O and 24% Ca, and the highest one's 73% C and 27% O. With the field that a long polar wave brings, the highest frequency in any direction is 1596 cm⁻¹."]}, "run_times": {"this_calculation": ["Our DFT code, LDA DFPT Γ-point phonons, permittivity and Born charges with their ground state (10 atoms, 100 k-points): 21 s on 16 vCPUs (Intel Xeon)."]}}